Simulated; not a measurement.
{"material": "Rh(001) on SiO₂(111) (α-cristobalite structure)", "family": "metal films on oxides and halides", "design": {"metal": "Rh(001)", "substrate": "cristobalite-SiO2(111)"}, "interface": "Rh(001) on SiO₂(111) (α-cristobalite structure)", "metal_structure": "fcc", "model": "A clean film on a clean face, at 0 K. It is strained to a common cell with at least six of its atoms to a layer, and never to a smaller one or a multiple of that, even where the two lattices match, so it usually meets the face at many different sites. The work of adhesion is the work to part them, or twice the metal's surface energy if that is less. The contact angle follows from it by the Young–Dupré equation.", "method": "r²SCAN+rVV10 with PAW, in the DFT code. The learned potential PET-MAD searched for the face's reconstruction and the film's placing, and DFT relaxed the lowest that it found, with the ceramic's lower half held and the film's outer layers rigid. There is no dipole correction. The film was laid on two reconstructions. The first is from a search of the face's smallest cell, and the second is the lowest that fits this cell from further searches, of larger cells too. The work is counted from the more stable interface, which is the second, to the lower of the two bare slabs and of the two free films. The structures, the distances and the work before the sides relax are that interface's. Each material's crystal, the ceramic's surface energy and the metal's were calculated once beforehand, and aren't among this design's timed runs. The crystals are from the DFT code, and a surface energy whose method isn't given above is from the DFT code.", "check_against_measurements": {"summary": "The work of adhesion was compared with published wetting, mostly read at second hand (Harding 1970, Ogino 1973, Li 1992, Gladkikh 2015, and others). Nearly all is of liquid drops, whose works were divided by 0.78, the median ratio of the liquids' measured tensions to the calculated surface energies. On 46 pairs, changes were 0.73 J/m² off, against 0.84 for predicting none, but changes of substrate alone were no better than predicting none, and Fe, Co and Ni on silica came out about 1 J/m² too low. So the least change is supported only for a change of metal. A single contact angle, fitted to all pairs, does better, at 0.60. Pairs that reacted in the laboratory were left out, though some are allowed here, such as Ti on MgO. The angle was not scored, and the height and the barrier are unchecked. Three pairs that were found later, on Y₂O₃ and BaTiO₃, were missed by 0.4 to 0.6 J/m², and leave those figures nearly as they are. Only 16 of the listed crystals were compared, so the rest are unchecked, as are films of Sb, Bi and compounds.", "properties": {"work of adhesion": {"bar": "missed, with an error in a change of 0.73 J/m² where at most 0.45 was allowed, and 73% of signs right where 80% were needed", "least_change_taken_as_resolved": "0.8 J/m²"}}, "failed": {"a work of adhesion's change between two substrates": "an error in a change of 0.68 J/m², against a bar of 0.45 and 0.60 for predicting no change"}}, "caution": "Some of these results are doubtful; see the notes after them.", "work_of_adhesion_J_per_m2": 0.35, "work_to_part_J_per_m2": 0.35, "work_to_part_before_sides_relax_J_per_m2": 0.37, "work_to_part_by_PET_MAD_J_per_m2": 0.1, "given_back_as_sides_relax_J_per_m2": {"film": 0.01, "ceramic": 0.01}, "contact_angle_degrees": 152, "metal_surface_energy_J_per_m2": 3.08, "ceramic_surface_energy_mean_of_both_faces_J_per_m2": null, "first_layer_above_highest_ceramic_atom_angstrom": 2.48, "first_layer_to_nearest_ceramic_atom": {"Rh–Si": {"least_angstrom": 3.44, "mean_angstrom": 3.9, "film_atoms": 15, "film_atoms_near_the_least": 6, "near_means_within_angstrom": 0.35}, "Rh–O": {"least_angstrom": 2.53, "mean_angstrom": 3.24, "film_atoms": 15, "film_atoms_near_the_least": 3, "near_means_within_angstrom": 0.35}}, "in_the_top_angstrom_of_a_cell_of_the_bare_face": "6 O and 4 Si, over the 2 cells that the film spans, for the reconstruction under the film", "area_angstrom2": 105.0, "film_principal_strains": [0.0379, -0.0598], "angle_as_laid_between_film_shortest_in_plane_bond_and_face_shortest_repeat_degrees": 23.7, "k_mesh": [3, 2, 1], "electron_barrier_with_HSE06_edges_eV": 2.76, "ceramic_HSE06_gap_on_its_mesh_eV": 7.63, "barrier_range_over_the_middle_atoms_eV": 0.52, "barrier_definition": "The bulk's HSE06 conduction edge, lined up on the electrostatic potential at the slab's middle atoms, less the slab's r²SCAN+rVV10 Fermi level. The range is the span of those atoms' line-ups. That span is between single sites of a thin, relaxed slab, and isn't the mean's error. In 173 test designs the innermost atoms alone moved the mean by at most about 0.25 eV.", "crystals": ["SiO₂ is indexed in P41212, with a = 4.897 Å, c = 6.746 Å, as DFT relaxed it. It started from the Crystallography Open Database's entry 9009686, which PET-MAD relaxed first."], "structure_relaxed_by_PET_MAD": {"cell_angstrom": [[3.463, 7.583, 0.0], [-10.388, 7.583, 0.0], [0.0, 0.0, 31.013]], "elements": ["Si", "Si", "O", "O", "O", "O", "O", "O", "Si", "Si", "O", "O", "O", "O", "O", "O", "Si", "Si", "O", "O", "Si", "Si", "O", "O", "Si", "Si", "O", "O", "O", "O", "O", "O", "Si", "Si", "O", "O", "O", "O", "O", "O", "Si", "Si", "O", "O", "Si", "Si", "O", "O", "Si", "Si", "O", "O", "O", "O", "O", "O", "Si", "Si", "O", "O", "O", "O", "O", "O", "Si", "Si", "O", "O", "Si", "Si", "O", "O", "Si", "Si", "O", "O", "O", "O", "O", "O", "Si", "Si", "O", "O", "O", "O", "O", "O", "Si", "Si", "O", "O", "Si", "Si", "O", "O", "Rh", "Rh", "Rh", "Rh", "Rh", "Rh", "Rh", "Rh", "Rh", "Rh", "Rh", "Rh", "Rh", "Rh", "Rh", "Rh", "Rh", "Rh", "Rh", "Rh", "Rh", "Rh", "Rh", "Rh", "Rh", "Rh", "Rh", "Rh", "Rh", "Rh", "Rh", "Rh", "Rh", "Rh", "Rh", "Rh", "Rh", "Rh", "Rh", "Rh", "Rh", "Rh", "Rh", "Rh", "Rh", "Rh", "Rh", "Rh", "Rh", "Rh", "Rh", "Rh", "Rh", "Rh", "Rh", "Rh", "Rh", "Rh", "Rh", "Rh"], "positions_angstrom": [[-5.518, 10.136, 6.587], [-2.056, 2.553, 6.587], [-5.874, 11.367, 5.529], [-2.411, 3.784, 5.529], [-0.776, 6.009, 5.5], [-7.701, 6.009, 5.5], [-4.474, 8.885, 6.311], [-1.011, 1.303, 6.311], [-5.589, 12.96, 5.773], [-2.127, 5.378, 5.773], [-6.952, 9.458, 6.882], [-0.026, 9.458, 6.882], [-1.386, 3.483, 7.754], [-4.848, 11.066, 7.754], [-6.877, 13.843, 6.253], [-3.414, 6.26, 6.253], [3.191, 7.64, 7.12], [-3.734, 7.64, 7.12], [1.288, 3.142, 7.768], [-2.175, 10.724, 7.768], [-8.193, 9.394, 7.914], [-1.268, 9.394, 7.914], [-9.209, 8.147, 7.672], [-2.284, 8.147, 7.672], [0.019, 3.789, 8.517], [-3.444, 11.372, 8.517], [0.3, 5.366, 8.651], [-6.625, 5.366, 8.651], [2.214, 7.22, 8.347], [-4.711, 7.22, 8.347], [-7.479, 9.394, 9.36], [-0.554, 9.394, 9.36], [1.39, 6.3, 9.413], [-5.535, 6.3, 9.413], [-0.203, 3.077, 9.958], [-3.666, 10.66, 9.958], [2.387, 5.367, 10.265], [-4.538, 5.367, 10.265], [0.516, 7.231, 10.412], [-6.409, 7.231, 10.412], [-6.932, 8.723, 10.718], [-0.007, 8.723, 10.718], [-5.673, 12.137, 10.861], [-2.21, 4.555, 10.861], [-1.303, 3.244, 11.119], [-4.766, 10.826, 11.119], [-5.673, 9.515, 11.377], [-2.21, 1.932, 11.377], [-6.925, 12.921, 11.508], [-3.463, 5.339, 11.508], [-2.977, 6.811, 11.934], [-6.443, 14.398, 11.921], [-8.067, 8.691, 11.827], [-1.136, 8.68, 11.833], [-0.598, 3.445, 12.59], [-4.052, 11.027, 12.583], [-8.964, 7.788, 12.779], [-2.03, 7.781, 12.789], [-7.745, 12.294, 12.763], [-4.28, 4.698, 12.757], [-1.148, 6.912, 13.86], [-8.073, 6.916, 13.839], [0.549, 1.266, 13.582], [-2.902, 8.848, 13.588], [-0.106, 2.682, 13.919], [-3.563, 10.264, 13.912], [2.108, 6.162, 15.054], [-4.819, 6.171, 15.024], [-8.097, 12.253, 14.334], [-4.637, 4.67, 14.326], [1.009, 3.698, 14.6], [-2.455, 11.282, 14.598], [-1.142, 7.058, 15.475], [-8.061, 7.065, 15.452], [-7.022, 8.304, 15.81], [-0.089, 8.284, 15.84], [-1.33, 2.198, 14.916], [-4.794, 9.779, 14.892], [-6.72, 11.723, 15.022], [-3.265, 4.141, 15.027], [-5.661, 9.185, 16.135], [-2.193, 1.594, 16.158], [-1.153, 5.486, 16.108], [-4.59, 13.073, 16.078], [-4.85, 8.022, 16.97], [2.101, 8.024, 16.991], [-5.778, 10.583, 17.054], [-2.345, 2.996, 17.071], [-5.911, 12.095, 16.385], [-2.48, 4.511, 16.403], [-9.517, 7.584, 15.937], [-2.6, 7.584, 15.947], [-3.99, 6.829, 16.292], [2.955, 6.825, 16.308], [-3.542, 5.516, 17.206], [-6.952, 13.098, 17.212], [-7.295, 16.758, 19.845], [-6.156, 19.276, 19.855], [-8.444, 20.297, 19.865], [-10.769, 21.316, 19.829], [-13.1, 22.298, 19.839], [-15.383, 23.334, 19.831], [-5.022, 21.801, 19.867], [-7.323, 22.806, 19.838], [-9.606, 23.842, 19.843], [-11.92, 24.84, 19.845], [-14.25, 25.83, 19.848], [-9.626, 17.756, 19.818], [-11.942, 18.76, 19.853], [-10.764, 27.364, 19.841], [-13.067, 28.401, 19.818], [-6.738, 14.987, 21.718], [-5.581, 17.51, 21.72], [-7.896, 18.513, 21.718], [-10.197, 19.534, 21.708], [-12.503, 20.55, 21.717], [-14.827, 21.542, 21.704], [-4.421, 20.045, 21.713], [-6.736, 21.05, 21.729], [-9.047, 22.06, 21.721], [-11.355, 23.062, 21.7], [-13.658, 24.082, 21.721], [-5.58, 23.584, 21.71], [-7.883, 24.595, 21.715], [-10.201, 25.596, 21.724], [-12.509, 26.609, 21.705], [-7.314, 16.753, 23.619], [-6.16, 19.28, 23.619], [-8.468, 20.291, 23.619], [-10.776, 21.302, 23.619], [-13.085, 22.313, 23.619], [-15.393, 23.324, 23.619], [-5.005, 21.808, 23.619], [-7.314, 22.819, 23.619], [-9.622, 23.83, 23.619], [-11.931, 24.841, 23.619], [-14.239, 25.852, 23.619], [-9.622, 17.764, 23.619], [-11.931, 18.775, 23.619], [-10.776, 27.368, 23.619], [-13.085, 28.379, 23.619], [-6.737, 14.984, 25.513], [-5.582, 17.511, 25.513], [-7.891, 18.522, 25.513], [-10.199, 19.533, 25.513], [-12.508, 20.544, 25.513], [-14.816, 21.555, 25.513], [-4.428, 20.039, 25.513], [-6.737, 21.05, 25.513], [-9.045, 22.061, 25.513], [-11.354, 23.072, 25.513], [-13.662, 24.083, 25.513], [-5.582, 23.577, 25.513], [-7.891, 24.588, 25.513], [-10.199, 25.599, 25.513], [-12.508, 26.61, 25.513]]}, "structure_relaxed_by_DFT": {"cell_angstrom": [[3.463, 7.583, 0.0], [-10.388, 7.583, 0.0], [0.0, 0.0, 31.013]], "elements": ["Si", "Si", "O", "O", "O", "O", "O", "O", "Si", "Si", "O", "O", "O", "O", "O", "O", "Si", "Si", "O", "O", "Si", "Si", "O", "O", "Si", "Si", "O", "O", "O", "O", "O", "O", "Si", "Si", "O", "O", "O", "O", "O", "O", "Si", "Si", "O", "O", "Si", "Si", "O", "O", "Si", "Si", "O", "O", "O", "O", "O", "O", "Si", "Si", "O", "O", "O", "O", "O", "O", "Si", "Si", "O", "O", "Si", "Si", "O", "O", "Si", "Si", "O", "O", "O", "O", "O", "O", "Si", "Si", "O", "O", "O", "O", "O", "O", "Si", "Si", "O", "O", "Si", "Si", "O", "O", "Rh", "Rh", "Rh", "Rh", "Rh", "Rh", "Rh", "Rh", "Rh", "Rh", "Rh", "Rh", "Rh", "Rh", "Rh", "Rh", "Rh", "Rh", "Rh", "Rh", "Rh", "Rh", "Rh", "Rh", "Rh", "Rh", "Rh", "Rh", "Rh", "Rh", "Rh", "Rh", "Rh", "Rh", "Rh", "Rh", "Rh", "Rh", "Rh", "Rh", "Rh", "Rh", "Rh", "Rh", "Rh", "Rh", "Rh", "Rh", "Rh", "Rh", "Rh", "Rh", "Rh", "Rh", "Rh", "Rh", "Rh", "Rh", "Rh", "Rh"], "positions_angstrom": [[-5.518, 10.136, 6.587], [-2.056, 2.553, 6.587], [-5.874, 11.367, 5.529], [-2.411, 3.784, 5.529], [-0.776, 6.009, 5.5], [-7.701, 6.009, 5.5], [-4.474, 8.885, 6.311], [-1.011, 1.303, 6.311], [-5.589, 12.96, 5.773], [-2.127, 5.378, 5.773], [-6.952, 9.458, 6.882], [-0.026, 9.458, 6.882], [-1.386, 3.483, 7.754], [-4.848, 11.066, 7.754], [-6.877, 13.843, 6.253], [-3.414, 6.26, 6.253], [3.191, 7.64, 7.12], [-3.734, 7.64, 7.12], [1.288, 3.142, 7.768], [-2.175, 10.724, 7.768], [-8.193, 9.394, 7.914], [-1.268, 9.394, 7.914], [-9.209, 8.147, 7.672], [-2.284, 8.147, 7.672], [0.019, 3.789, 8.517], [-3.444, 11.372, 8.517], [0.3, 5.366, 8.651], [-6.625, 5.366, 8.651], [2.214, 7.22, 8.347], [-4.711, 7.22, 8.347], [-7.479, 9.394, 9.36], [-0.554, 9.394, 9.36], [1.39, 6.3, 9.413], [-5.535, 6.3, 9.413], [-0.203, 3.077, 9.958], [-3.666, 10.66, 9.958], [2.387, 5.367, 10.265], [-4.538, 5.367, 10.265], [0.516, 7.231, 10.412], [-6.409, 7.231, 10.412], [-6.932, 8.723, 10.718], [-0.007, 8.723, 10.718], [-5.673, 12.137, 10.861], [-2.21, 4.555, 10.861], [-1.303, 3.244, 11.119], [-4.766, 10.826, 11.119], [-5.673, 9.515, 11.377], [-2.21, 1.932, 11.377], [-6.925, 12.921, 11.508], [-3.463, 5.339, 11.508], [-2.985, 6.817, 11.914], [-6.45, 14.407, 11.891], [-8.082, 8.702, 11.807], [-1.146, 8.68, 11.816], [-0.592, 3.463, 12.578], [-4.035, 11.046, 12.563], [-8.98, 7.798, 12.766], [-2.04, 7.784, 12.785], [-7.73, 12.286, 12.757], [-4.256, 4.68, 12.752], [-1.155, 6.919, 13.846], [-8.084, 6.932, 13.813], [0.509, 1.271, 13.545], [-2.923, 8.856, 13.556], [-0.103, 2.7, 13.917], [-3.553, 10.282, 13.902], [2.117, 6.176, 15.032], [-4.811, 6.191, 14.985], [-8.082, 12.262, 14.338], [-4.62, 4.678, 14.33], [1.027, 3.699, 14.583], [-2.44, 11.288, 14.581], [-1.138, 7.071, 15.473], [-8.049, 7.089, 15.437], [-7.016, 8.341, 15.75], [-0.08, 8.301, 15.799], [-1.322, 2.237, 14.916], [-4.791, 9.812, 14.863], [-6.704, 11.746, 15.019], [-3.262, 4.155, 15.044], [-5.659, 9.216, 16.109], [-2.194, 1.613, 16.151], [-1.154, 5.5, 16.09], [-4.57, 13.096, 16.041], [-4.848, 8.053, 16.926], [2.115, 8.047, 16.961], [-5.761, 10.606, 17.031], [-2.359, 3.006, 17.072], [-5.882, 12.123, 16.382], [-2.477, 4.537, 16.426], [-9.511, 7.609, 15.896], [-2.6, 7.607, 15.912], [-3.99, 6.859, 16.263], [2.969, 6.85, 16.288], [-3.557, 5.554, 17.19], [-6.927, 13.131, 17.195], [-7.292, 16.777, 19.681], [-6.157, 19.29, 19.685], [-8.444, 20.303, 19.704], [-10.764, 21.318, 19.63], [-13.101, 22.307, 19.671], [-15.391, 23.334, 19.675], [-5.031, 21.806, 19.703], [-7.321, 22.826, 19.688], [-9.608, 23.838, 19.681], [-11.919, 24.852, 19.672], [-14.261, 25.834, 19.685], [-9.625, 17.769, 19.62], [-11.944, 18.765, 19.686], [-10.766, 27.379, 19.672], [-13.071, 28.412, 19.622], [-6.74, 14.991, 21.541], [-5.579, 17.514, 21.539], [-7.895, 18.523, 21.541], [-10.198, 19.535, 21.538], [-12.498, 20.559, 21.532], [-14.828, 21.545, 21.518], [-4.421, 20.051, 21.538], [-6.732, 21.063, 21.551], [-9.047, 22.063, 21.541], [-11.357, 23.062, 21.518], [-13.656, 24.089, 21.541], [-5.573, 23.602, 21.535], [-7.879, 24.612, 21.532], [-10.2, 25.607, 21.539], [-12.507, 26.621, 21.522], [-7.311, 16.76, 23.458], [-6.157, 19.288, 23.458], [-8.465, 20.299, 23.458], [-10.774, 21.31, 23.458], [-13.082, 22.321, 23.458], [-15.391, 23.332, 23.458], [-5.003, 21.816, 23.458], [-7.311, 22.826, 23.458], [-9.62, 23.838, 23.458], [-11.928, 24.848, 23.458], [-14.236, 25.86, 23.458], [-9.62, 17.772, 23.458], [-11.928, 18.782, 23.458], [-10.774, 27.376, 23.458], [-13.082, 28.387, 23.458], [-6.734, 14.991, 25.352], [-5.58, 17.519, 25.352], [-7.888, 18.53, 25.352], [-10.197, 19.541, 25.352], [-12.505, 20.552, 25.352], [-14.814, 21.563, 25.352], [-4.426, 20.046, 25.352], [-6.734, 21.057, 25.352], [-9.042, 22.068, 25.352], [-11.351, 23.079, 25.352], [-13.659, 24.09, 25.352], [-5.58, 23.585, 25.352], [-7.888, 24.596, 25.352], [-10.197, 25.607, 25.352], [-12.505, 26.618, 25.352]]}, "notes_on_the_results": {"warnings": ["The interface on the other reconstruction lies within 0.1 J/m² of this one, which is too near to tell which would form. It has a height of 1.97 Å. It has a barrier of 4.88 eV.", "The face's reconstructions come from short searches, so the film or the bare face may prefer yet another."], "why_null": "Values of ceramic_surface_energy_mean_of_both_faces_J_per_m2 that aren't known to be sound are left out."}, "run_times": ["search of a film's placings with PET-MAD (156 atoms): 174 s on 16 vCPUs (AMD EPYC).", "r²SCAN+rVV10 relaxation of a slab, 5 runs (60 to 156 atoms): 100 to 1,504 s each on 16 vCPUs (AMD EPYC, Intel Xeon).", "r²SCAN+rVV10 single point of a bare slab, 2 runs (96 atoms): 34 to 58 s each on 16 vCPUs (Intel Xeon).", "r²SCAN+rVV10 single point of a bare film in the DFT code, 2 runs (60 atoms): 89 to 106 s each on 16 vCPUs (Intel Xeon).", "r²SCAN+rVV10 single point of a joined cell, 2 runs (156 atoms): 148 to 198 s each on 16 vCPUs (Intel Xeon).", "r²SCAN+rVV10 single point of a crystal (12 atoms): 40 s on 16 vCPUs (Intel Xeon).", "HSE06 single point of a crystal (12 atoms): 16 s on 16 vCPUs (Intel Xeon).", "search of a film's placings with PET-MAD (156 atoms): 108 s on 16 vCPUs (AMD EPYC).", "r²SCAN+rVV10 relaxation of a joined cell (156 atoms): 538 s on 16 vCPUs (Intel Xeon).", "r²SCAN+rVV10 relaxation of a bare slab, 2 runs (96 atoms): 60 to 125 s each on 16 vCPUs (AMD EPYC, Intel Xeon).", "r²SCAN+rVV10 relaxation of a bare film in the DFT code, 2 runs (60 atoms): 264 to 752 s each on 16 vCPUs (Intel Xeon)."]}